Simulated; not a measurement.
{"formula": "Sr2NiTeO6", "space_group": "Fm-3m", "property": "orbital make-up of the electronic states", "method": {"name": "r²SCAN+U (U = 2.4 eV on Ni), with Löwdin's projections of the states", "program": "our DFT code", "known_error": "In our tests on eleven compounds of Cr to Ni, VASP's U, which acts on other orbitals than our DFT code's, gave the d states 1 to 9 points more of the valence edge, in one made the lowest empty state another band's, and moved the d states' centre up by up to 0.4 eV and the anion's p down by up to 0.6 in the five where those were compared, while another choice of orbitals often changes a share by 10 to 60% of itself."}, "notes": ["Our DFT code projects the states on free atoms' orbitals, made orthogonal by Löwdin's method, and our own script averages over energy, so counts and shares are approximate.", "A shell's centre is the mean energy of the middle 80% of its filled states, over all its element's atoms, and its marks are the means around their 10% and 90% points. Its count includes its share of the bonds, so a formally empty shell has one too.", "What a shell has below the lowest energy that is counted, as in the 2s bands of N, O and F, is left out, so its count can be short.", "Energies are from the valence-band top, and states are counted down to −12 eV, or −17 for Te 5s. A shell may have gaps between its marks, so its centre is a mean and needn't be a level. Weight in a distant band can pull a mark far out, and the centre too.", "The U lowers the filled states of the shell that it acts on and raises the empty ones, so these figures depend on its size.", "The shares of the highest filled and the lowest empty state are means over any states that are degenerate with them. Those within 0.3 eV can differ, since a flatter band nearby can outweigh that state.", "The empty d shell of Sr is projected on for the shares, and not for the counts.", "The d shell of Sr is wide enough to take in part of the neighbours' states, so its weight in the filled states can be too high.", "These states are calculated without spin–orbit coupling, which would split Te 5p.", "The remaining notes are on the crystal's structure and ground state.", "In our tests on oxides of divalent Mn or Ni, the gap in r²SCAN with a U was mostly too narrow, by up to 1.8 eV.", "r²SCAN+U can choose the wrong magnetic order, or give one to a crystal that really has none."], "caution": "Some of these results are doubtful; see the notes after them.", "structure": {"cell": {"a": 7.917}, "sites": [["Sr", "8c", 0.25, 0.25, 0.25], ["Ni", "4a", 0, 0, 0], ["Te", "4b", 0.5, 0.5, 0.5], ["O", "24e", 0.2583, 0, 0]], "relaxed_in": "r²SCAN+U (U = 2.4 eV on Ni)", "starting_structure": "a calculated one from the Materials Project"}, "values": {"filled_shells": {"Ni 3d": {"electrons_per_atom": 8.2, "centre_eV": -2.58, "lower_mark_eV": -4.9, "upper_mark_eV": -0.6}, "Te 5s": {"electrons_per_atom": 0.6, "centre_eV": -9.45, "lower_mark_eV": -10.0, "upper_mark_eV": -7.7}, "Te 5p": {"electrons_per_atom": 1.2, "centre_eV": -5.54, "lower_mark_eV": -6.4, "upper_mark_eV": -2.7}, "O 2p": {"electrons_per_atom": 5.2, "centre_eV": -2.28, "lower_mark_eV": -5.6, "upper_mark_eV": -0.4}}, "shares_within_0.3_eV_of_the_valence_band_top_percent": {"O 2p": 87, "Ni 3d": 11, "Sr 4d": 1, "the rest": 1}, "shares_within_0.3_eV_of_the_conduction_band_bottom_percent": {"Te 5s": 31, "O 2p": 25, "Ni 3d": 1, "the rest": 43}, "shares_of_the_highest_filled_state_percent": {"O 2p": 70, "Ni 3d": 27, "the rest": 3}, "shares_of_the_lowest_empty_state_percent": {"Te 5s": 31, "O 2p": 22, "the rest": 47}}, "ground_state": {"method": "r²SCAN+U", "program": "our DFT code", "energy_above_hull_meV_per_atom": 10, "magnetic_order": "antiferromagnetic"}, "notes_on_the_results": {"notes": ["The rest of the states lies in shells that aren't named, such as most elements' outer s, or in no orbital, as between the atoms. At the conduction-band bottom it is so large that the named shells are a poor description. Most metals' empty p shells aren't projected on, so their neighbours' counts and shares take in part of that weight.", "The remaining notes are on the crystal's structure and ground state.", "The crystal lies 10 meV per atom above another structure of this formula, one from the Materials Project in space group C2/m."]}, "run_times": {"this_property": ["Our DFT code, r²SCAN+U single point with density of states, 2 runs (20 atoms, 100 k-points, 700-point k-mesh for the density of states, spin-polarised): 37 to 39 s each on 16 vCPUs (AMD EPYC).", "Of these, the runs added for the analysis of the shells (methods run: r²SCAN+U) used 9.9 vCPU-minutes.", "Of these, the runs added for the analysis of the band edges (methods run: r²SCAN+U) used 10 vCPU-minutes.", "A calculation may also rest on runs that weren't added for it."]}}